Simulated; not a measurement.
{"material": "amorphous Si₈₉La₁₁ oxynitride with 65% N", "nominal_atomic_percent": {"La": 4.46, "N": 38.66, "O": 20.82, "Si": 36.06}, "how_its_cells_were_made": "The learned potential PET-MAD-S 1.6 cooled 6 melts of about 100 atoms (starting temperature 3700 to 4300 K) at 81 to 95 K/ps, with its pressure corrected to DFT's, to 45% of their starting temperature, and then to 300 K in a few ps. VASP, in r²SCAN+rVV10 without spin, then relaxed each glass's atoms and volume at 0 K. Springs kept the hot anions from pairing. So fast a quench leaves more disorder than a real glass has, and the composition may really crystallise or unmix.", "cell": "Number 2 of 6. One cell's values scatter about the glass's.", "atoms_in_the_cell": {"La": 4, "N": 38, "O": 21, "Si": 36}, "structure": {"method": "A learned potential's quench, last relaxed in r²SCAN+rVV10 by our DFT code.", "cubic_cell_side_angstrom": 10.866, "positions_angstrom": {"La": [[5.32, 4.21, 5.28], [6.65, 8.68, 7.72], [8.5, 0.02, 5.45], [3.57, 0.43, 7.14]], "N": [[10.07, 5.03, 7.07], [0.62, 7.32, 8.3], [0.25, 0.09, 2.32], [1.53, 2.05, 2.87], [1.48, 9.6, 7.32], [1.97, 10.06, 4.29], [3.54, 2.85, 1.29], [0.85, 2.37, 7.99], [10.64, 4.57, 9.68], [10.82, 2.21, 0.23], [2.11, 0.74, 0.25], [8.66, 0.92, 1.64], [1.96, 5.02, 7.84], [10.62, 8.66, 5.72], [3.49, 5.52, 5.6], [2.93, 7.43, 3.76], [4.51, 10.3, 0.24], [5.63, 4.12, 10.27], [6.25, 2.32, 1.68], [1.09, 3.42, 5.68], [6.5, 1.5, 9.94], [0.41, 0.68, 5.43], [9.26, 6.87, 3.92], [2.73, 9.26, 1.65], [0.82, 6.14, 4.96], [4.39, 0.53, 2.84], [3.5, 7.52, 7.76], [9.37, 9.36, 8.2], [9.11, 9.62, 3.39], [5.39, 6.08, 3.36], [9.76, 4.27, 4.2], [7.57, 2.32, 4.09], [7.54, 8.8, 10.01], [8.36, 3.33, 0.17], [6.55, 6.57, 8.89], [5.01, 9.04, 3.17], [9.39, 2.48, 6.22], [8.96, 0.71, 9.7]], "O": [[8.07, 3.05, 8.4], [6.84, 0.1, 3.45], [7.7, 5.17, 2.55], [7.29, 7.82, 2.6], [7.5, 8.63, 5.26], [5.13, 10.36, 8.53], [4.71, 5.03, 7.76], [7.69, 4.23, 6.03], [5.14, 10.64, 5.54], [2.14, 3.3, 10.03], [3.97, 1.5, 9.52], [10.05, 5.12, 1.58], [2.32, 4.8, 3.14], [3.45, 2.71, 6.81], [9.76, 9.63, 0.44], [8.65, 6.18, 10.55], [4.13, 2.97, 3.63], [7.36, 0.58, 7.42], [6.3, 6.66, 0.69], [2.31, 9.09, 9.74], [0.57, 8.08, 3.09]], "Si": [[2.74, 10.01, 0.11], [0.0, 4.74, 5.46], [4.71, 2.1, 2.28], [9.15, 1.77, 0.23], [3.03, 2.15, 10.68], [4.56, 7.47, 3.52], [10.66, 8.62, 7.51], [0.36, 5.58, 8.31], [8.23, 8.27, 3.82], [8.94, 9.78, 9.84], [10.73, 7.48, 4.45], [0.17, 2.12, 6.38], [7.41, 1.48, 2.65], [7.73, 1.41, 8.74], [5.21, 0.4, 9.88], [2.05, 3.46, 7.14], [1.06, 0.62, 3.74], [2.7, 3.29, 2.77], [2.14, 8.27, 8.31], [3.36, 5.94, 7.26], [9.39, 4.79, 0.07], [5.37, 10.53, 3.98], [2.03, 8.76, 3.11], [6.63, 2.99, 0.06], [2.4, 5.91, 4.38], [8.82, 3.82, 7.22], [5.66, 5.21, 9.09], [0.92, 1.31, 1.34], [8.59, 3.28, 4.88], [0.99, 9.88, 5.71], [9.26, 5.4, 2.99], [0.58, 3.02, 9.66], [6.64, 6.38, 2.25], [7.32, 7.14, 10.32], [9.58, 10.3, 1.95], [4.29, 9.97, 1.9]]}}, "density": {"method": "The volume that VASP's r²SCAN+rVV10 gave after the learned potential's quench.", "known_error": "It was 4% from the measured density (root mean square) in 45 oxide glasses and dense films.", "g_per_cm3": 3.15}, "thermal_conductivity": {"method": "Calculated by the harmonic theory of Allen and Feldman, in r²SCAN+rVV10 without spin, by our plane-wave PAW DFT code. That relaxed the cell's atoms again at its volume, to 0.003 eV/Å, and found its force constants by perturbation theory, at 500 eV and Γ. They were interpolated to 4×4×4 wavevectors, with the long-ranged forces of the Born charges. A mode's diffusivity sums its couplings to the others by the heat flux, and we gave that sum's delta function a Gaussian's standard deviation of 1.7 meV, which is four spacings of the lower half of the modes. The modes have Bose–Einstein statistics, and the structure is frozen at every temperature. Anharmonicity, the long free paths of sound waves, any electrons' heat and a film's interfaces are left out.", "known_error": "It usually reads low, and it failed its check on films. For about 55 bulk oxide glasses at room temperature, it gave a median 0.8 of the measured value, and 0.65 to 1.1 for eight in ten. About a quarter of those were measured as diffusivities, which we multiplied by our own heat capacities. For 19 oxide and nitride films the median was 0.8 too, but that range was 0.5 to 1.6, and it predicted the changes between one laboratory's films no better than assuming none. In–Zn and In–Ga–Zn oxides read 0.45 to 0.75, and no oxide of Hf or Zr could be checked. Other temperatures are nearly unchecked, and the cold values can be much lower still, as Si₃N₄'s was at 100 K.", "at_300_k_w_per_m_k": 0.963, "along_x_y_and_z_at_300_k_w_per_m_k": [0.887, 0.981, 1.02], "by_temperature_w_per_m_k": {"100 K": 0.375, "150 K": 0.587, "200 K": 0.749, "250 K": 0.87, "300 K": 0.963, "400 K": 1.09, "500 K": 1.17, "600 K": 1.22}}, "dielectric_response": {"method": "Perturbation theory in r²SCAN+rVV10 by our DFT code, on a shifted 2×2×2 mesh, with the ions' part from the harmonic modes at Γ. One soft mode can dominate that part in a cell.", "known_error": "These weren't themselves checked against measurements. In 356 oxide cells both constants were a median 2% above those of a method in VASP, whose static constant erred by about 25% against measured oxides. That one was 1.6 to 1.8 times too high for five of nine films with much La or Zr, and only 0.4 to 0.6 of the four highest measured constants, those of Nb₂O₅, SrTa₂O₆, LaLuO₃ and a bismuth borate.", "electronic_dielectric_constant": 3.47, "static_dielectric_constant": 8.53, "mean_born_charges_e": {"La": 4.01, "N": -2.31, "O": -2.02, "Si": 3.17}}, "run_times": ["r²SCAN+rVV10 relaxation, perturbation theory with a field and Allen–Feldman sums in our DFT code (99 atoms): 369 s on 16 vCPUs (AMD EPYC)."]}